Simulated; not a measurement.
{"material": "amorphous SnO₂", "defect": "interstitial Li", "method": "These results are calculated by density functional theory, in the hybrid HSE06 unless a key names another functional. The film is modelled by 6 periodic cells, with no surface, which were chosen from 8 for a low energy and a wide gap. First the learned potential PET-MAD-S 1.6 quenched them from the melt at about 60 K/ps, with springs to keep hot anions from pairing. r²SCAN then aged each by keeping whichever of over 100 local disturbances lowered it, and r²SCAN+rVV10 relaxed it to zero stress. Plain r²SCAN then relaxed its atoms once more. Each site is a random hollow of a cell. The film only relaxes about the defect, and isn't melted or annealed with it, so an impurity that was there during growth may be bonded otherwise. The search can move the defect by a bond or more, and to another place at each charge. Our plane-wave PAW DFT code relaxed each charge at fixed volume and spin, first in r²SCAN (500 eV) from distorted starts and from the neighbouring charges' structures, and then in HSE06 (450 eV) from the best of those, at the k-point (¼, ¼, ¼), with Γ too for the band edges. Spin–orbit coupling and zero-point motion are left out. Charged cells have Kumagai and Oba's correction, and vertical levels that of Gake et al., both in our own code, with the film's dielectric constants from perturbation theory in r²SCAN, at Γ in one to three of its cells.", "known_error": "In our tests, mostly on vacancies, H and main-group guests in oxides and nitrides, a site's thermodynamic level in HSE06 moved by 0.05 eV in VASP at the same structures (root mean square), by 0.2 in a cell four times as large, and by 0.2 with 60% more starts, which moved a mean of six sites by 0.1. Most hardly moved, and a few by 1 eV or more. Those starts moved HSE06's vertical levels by 0.4 eV, and formation energies in both HSE06 and r²SCAN by 0.2, apart from two sites in Si₃N₄. Where we compared them, HSE06's gaps of such cells lay from about 1.5 eV under measured ones (SiO₂ and AlN) to about 1 over (Nb₂O₅), so whether a level near an edge is in a real film's gap isn't settled.", "check_against_measurements": "In HSE06, eleven vertical levels in amorphous oxides were 0.9 eV from measured absorption, photoemission and detrapping energies (root mean square), which misses our bar of 0.6, though an absorption also has the attraction that these leave out. The error in a change was 1.2 eV, against 2.1 for predicting none. HSE06's thermodynamic levels in two silicate glasses failed against redox potentials in melts: under 80% of pairs were in order, and changes were worse than predicting none. A melt compensates each charge and these cells don't, and the errors follow the defect's charge, by about 1 eV for each unit.", "definitions": "A level is the Fermi level at which two relaxed charges are equal in energy, whatever barrier lies between them. A vertical level keeps the atoms of its first charge, and has no attraction between electron and hole. Each method's edges are its own highest filled and lowest empty levels of the same cell with nothing added. They can be tail states, and they and the film's own traps can lie on the miscoordinated atoms that a fast quench leaves. U is the level at which a charge gains an electron less that at which it loses one. It is given only at sites where every carrier is on or beside the defect, and the spin on the Li changes in both steps with no bond between anions made or broken, so its mean needn't be the difference of the mean levels. A carrier counts as spread if under about half of it lies in a sphere of 15 atoms' volume. So small a cell can't hold a shallow, hydrogen-like state. A state with no unpaired electron is spin-restricted. Each method has its own state of each charge, which is the lowest that it found, except that one with a spread carrier has to be 0.7 eV lower to count, and one with a carrier trapped elsewhere 0.5 eV. Charges that weren't tried can be lower, as the film itself can trap further carriers. A bond is any contact within 0.45 Å of the covalent radii's sum that no third atom bridges at over 80°. Formation energies have the Fermi level at the method's own valence edge, and exchange atoms with bcc Li. They leave out what the glass itself gained, where undoing the defect shows a gain. If the Li held all the change, its formal valence would be the charge. An atom's spin or share is that in its Voronoi cell.", "charges_tried": ["+1", "0"], "site": "4 of 6", "place_angstrom": [8.23, 4.49, -0.22], "the_host_cells_atoms_by_number_of_bonds_in_r2scan": {"O": {"2": 5, "3": 63, "4": 2}, "Sn": {"5": 5, "6": 28, "7": 2}}, "structure_before_relaxing_made_from_the_r2scan_host": {"lattice_angstrom": [[11.402, 0.117, -0.238], [0.113, 10.797, -0.205], [-0.235, -0.208, 10.659]], "positions_angstrom": {"O1": [2.22, 2.74, 1.47], "O2": [10.14, 9.42, 7.21], "O3": [3.36, 10.48, 5.67], "O4": [4.82, 5.14, 2.69], "O5": [4.59, 1.64, 4.82], "O6": [10.45, 1.57, 7.45], "O7": [7.07, 0.49, 0.12], "O8": [5.17, 8.5, 3.96], "O9": [1.44, 6.41, 10.57], "O10": [8.91, 8.32, 10.08], "O11": [3.49, 7.62, 2.02], "O12": [1.9, 9.0, 4.28], "O13": [7.4, 3.14, 1.18], "O14": [3.77, 1.87, 7.65], "O15": [5.37, 4.97, 5.31], "O16": [0.15, 0.41, 1.94], "O17": [3.04, 10.52, -0.05], "O18": [6.83, 8.38, 1.45], "O19": [1.16, 1.47, 4.65], "O20": [9.75, 6.86, 6.24], "O21": [1.24, 2.93, 6.63], "O22": [5.2, -0.11, 2.29], "O23": [4.04, 1.62, 10.19], "O24": [9.22, 9.83, 1.95], "O25": [0.78, 7.86, 6.42], "O26": [7.32, 1.51, 8.49], "O27": [4.08, 4.76, 0.13], "O28": [5.25, 10.15, 8.38], "O29": [9.71, 6.1, 0.91], "O30": [0.21, 1.46, 10.11], "O31": [10.88, 10.2, 4.36], "O32": [9.63, 2.24, 1.26], "O33": [7.23, 6.4, 6.62], "O34": [8.12, 0.89, 6.21], "O35": [3.98, 7.84, 10.3], "O36": [1.44, 0.55, 8.09], "O37": [11.1, 7.4, 3.46], "O38": [4.69, 7.66, 6.62], "O39": [7.44, 8.8, 7.42], "O40": [0.36, 9.16, 9.96], "O41": [5.99, 3.77, 9.64], "O42": [0.21, 4.2, 0.44], "O43": [2.89, 9.01, 8.07], "O44": [4.55, 4.91, 7.85], "O45": [6.12, 10.11, 5.53], "O46": [9.46, 0.08, 9.95], "O47": [8.53, 8.98, 4.76], "O48": [6.99, 6.7, 4.02], "O49": [4.88, 2.65, 2.16], "O50": [3.11, 3.71, 5.02], "O51": [2.17, 5.82, 7.39], "O52": [9.02, 3.25, 9.31], "O53": [7.16, 3.84, 6.95], "O54": [2.89, 0.24, 3.04], "O55": [7.54, 0.88, 3.23], "O56": [1.36, 5.55, 2.45], "O57": [0.16, 5.04, 5.16], "O58": [2.07, 3.61, 9.36], "O59": [10.77, 6.77, 8.64], "O60": [11.27, 3.57, 2.83], "O61": [9.79, 1.86, 4.08], "O62": [2.92, 6.83, 4.86], "O63": [10.98, 4.37, 7.98], "O64": [6.67, 5.95, 1.2], "O65": [8.96, 4.8, 3.41], "O66": [6.96, 3.39, 4.07], "O67": [8.33, 5.88, 9.1], "O68": [6.23, 6.97, 9.26], "O69": [9.41, 3.76, 5.83], "O70": [1.0, 8.77, 1.81], "Sn71": [8.86, 0.12, 4.51], "Sn72": [2.14, 4.84, 0.61], "Sn73": [2.79, 1.8, 5.85], "Sn74": [1.85, 7.33, 3.16], "Sn75": [6.54, 5.22, 8.24], "Sn76": [3.58, 5.39, 6.1], "Sn77": [9.15, 7.83, 8.05], "Sn78": [2.14, 8.26, 10.86], "Sn79": [5.74, 4.19, 1.05], "Sn80": [10.49, 8.4, 5.16], "Sn81": [8.48, 2.84, 2.86], "Sn82": [4.77, 8.16, 8.59], "Sn83": [5.46, 7.08, 2.52], "Sn84": [7.95, 7.13, 0.25], "Sn85": [10.74, 5.54, 2.77], "Sn86": [0.23, 2.34, 1.35], "Sn87": [2.69, 8.52, 6.11], "Sn88": [0.23, 5.89, 7.07], "Sn89": [6.62, 8.07, 5.49], "Sn90": [11.21, 3.16, 4.88], "Sn91": [10.58, 9.77, 0.51], "Sn92": [3.67, 1.19, 1.41], "Sn93": [4.03, 3.37, 9.06], "Sn94": [10.11, 5.09, 9.69], "Sn95": [1.11, 10.56, 3.38], "Sn96": [3.26, 0.17, 8.91], "Sn97": [7.62, 4.99, 5.15], "Sn98": [8.7, 2.59, 7.31], "Sn99": [7.24, 10.33, 1.57], "Sn100": [11.01, -0.07, 8.61], "Sn101": [0.64, 2.56, 8.49], "Sn102": [4.91, 3.5, 4.0], "Sn103": [6.89, 10.73, 7.26], "Sn104": [8.13, 1.72, 10.36], "Sn105": [4.68, 10.48, 4.02], "Li106": [8.23, 4.49, -0.22]}}, "gap_in_hse06_ev": 2.2, "gap_in_r2scan_ev": 1.12, "levels": [{"charges": "+1/0", "above_valence_edge_in_hse06_ev": null, "below_conduction_edge_in_hse06_ev": null, "notes_on_hse06": ["Here there is no value, as a carrier is spread over the cell at charge 0."]}], "states_in_hse06": [{"charge": "+1", "unpaired_electrons": 0, "lowest_of_the_charges_tried_at_fermi_levels": "throughout the gap", "formation_energy_in_r2scan_ev": -3.76, "correction_included_in_hse06_ev": 0.14, "bonds_of_the_added_Li": "O at 1.87, O at 1.94, O at 1.96 Å", "unpaired_electrons_tried_in_either_method": [0], "starts": {"HSE06": 1, "r²SCAN": 7}, "largest_force_ev_per_angstrom": 0.046, "relaxed_positions_of_atoms_that_moved_over_0.15_angstrom": {"O2": [10.16, 9.57, 7.09], "O9": [1.15, 6.22, 10.57], "O10": [8.99, 8.21, 9.94], "O17": [3.18, 10.39, -0.07], "O24": [9.21, 9.6, 1.79], "O26": [7.17, 1.45, 8.53], "O29": [9.82, 6.18, 0.98], "O35": [3.68, 7.42, 10.0], "O52": [8.97, 3.0, 9.37], "O59": [10.82, 7.06, 8.43], "O63": [11.01, 4.6, 8.13], "O67": [8.37, 5.63, 9.4], "O70": [0.99, 8.6, 1.64], "Sn71": [8.86, 0.18, 4.67], "Sn72": [2.13, 4.66, 0.68], "Sn77": [9.16, 8.01, 7.87], "Sn80": [10.49, 8.4, 4.99], "Sn94": [10.61, 5.68, 9.86], "Sn101": [0.52, 2.68, 8.55], "Sn104": [8.15, 1.48, 10.34], "Li106": [8.55, 4.38, 0.01]}}, {"charge": "0", "unpaired_electrons": 1, "carriers": "some spread over the cell", "bonds_of_the_added_Li": "O at 1.87, O at 1.93, O at 1.97, O at 2.37 Å", "atoms_with_most_spin": [{"atom": "Sn77", "spin": 0.03, "from_the_added_atom_angstrom": 4.8, "bonds": "O at 2.00, O at 2.01, O at 2.02, O at 2.10, O at 2.13 Å"}], "unpaired_electrons_tried_in_either_method": [1], "starts": {"HSE06": 2, "r²SCAN": 15}, "largest_force_ev_per_angstrom": 0.029, "relaxed_positions_of_atoms_that_moved_over_0.15_angstrom": {"O2": [10.16, 9.56, 7.09], "O9": [1.15, 6.22, 10.57], "O10": [9.01, 8.21, 9.95], "O17": [3.18, 10.39, -0.07], "O24": [9.21, 9.61, 1.8], "O26": [7.17, 1.46, 8.53], "O32": [9.59, 2.1, 1.3], "O35": [3.69, 7.41, 10.0], "O52": [8.98, 3.0, 9.37], "O59": [10.82, 7.05, 8.43], "O63": [11.01, 4.59, 8.13], "O67": [8.39, 5.63, 9.4], "O70": [0.98, 8.6, 1.64], "Sn71": [8.86, 0.17, 4.67], "Sn72": [2.13, 4.66, 0.68], "Sn77": [9.15, 8.0, 7.87], "Sn80": [10.49, 8.4, 4.99], "Sn94": [10.62, 5.68, 9.86], "Sn101": [0.52, 2.68, 8.55], "Sn103": [6.74, 10.76, 7.24], "Sn104": [8.15, 1.48, 10.34], "Li106": [8.58, 4.39, 0.02]}}]}